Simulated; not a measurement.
{"formula": "Sc3As2S", "space_group": "P-3m1", "property": "surface energy and work function", "of": {"face": "(1 0 -1 2)", "termination": "Sc3As2S, with Sc3As2S at 2.70 Å beneath it as cut"}, "method": {"name": "r²SCAN on a slab", "program": "dft", "known_error": "In our r²SCAN tests, work functions were 0.2 eV too low on average and up to 0.7 (37 faces of 16 crystals), and five elements' mean surface energies within 21% of measurement; compounds' are untested."}, "notes": ["The surface stress is rough: in our test on one face of a metal, it went from 0.8 to 1.9 N/m with the mesh and the thickness.", "The cut breaks 9.2 Sc–As (2.68 to 2.72 Å) and 4.6 Sc–S (2.69 Å) bonds per nm², for the two new faces together.", "The slab is bare and stoichiometric. A learned potential (PET-OMat) chose its cut and starting positions, from which r²SCAN relaxed it. A reconstruction may have been missed, and no other thickness was tried."], "structure": {"cell": {"a": 3.813, "c": 9.339}, "sites": [["Sc", "1a", 0, 0, 0], ["Sc", "2d", "1/3", "2/3", 0.3345], ["As", "2d", "1/3", "2/3", 0.8293], ["S", "1b", 0, 0, 0.5]], "relaxed_in": "r²SCAN", "starting_structure": "a calculated one from the Open Quantum Materials Database", "slab": {"atoms": 30, "thickness_A": 13.5, "surface_cell": {"a": 3.81, "b": 11.44, "gamma": 90.0}}}, "values": {"surface_energy_J_per_m2": 0.69, "work_function_eV": 3.41, "tensile_surface_stress_averaged_over_directions_N_per_m": 1.7, "outer_atoms_move_out_from_slab_middle_A": {"As": 0.15, "Sc": {"least": -0.22, "greatest": -0.1}, "S": -0.01}}, "ground_state": {"method": "r²SCAN", "program": "dft", "energy_above_hull_meV_per_atom": 12, "magnetic_order": "none"}, "notes_on_the_results": {"notes": ["The remaining notes are on the crystal's structure and ground state.", "The crystal lies 12 meV per atom above another structure of this formula, one from OQMD in space group Immm."]}, "run_times": {"this_property": ["The learned potential PET-OMat, first guess at the structure, which DFT may not use (6 atoms): 9 s on 4 vCPUs (AMD EPYC).", "The learned potential PET-OMat, screening and relaxations of candidate slabs, 3 runs (at most 112 atoms): from 20 s (1 face) to 2.9 min (14 faces) on 16 vCPUs (AMD EPYC), summing to 3.9 min.", "r²SCAN relaxation in a fixed cell, 3 runs (cell with vacuum): from 29 s (24 atoms, 60 k-points, 5 steps) to 68 s (30 atoms, 40 k-points, 5 steps) on 16 vCPUs, summing to 2.6 min.", "r²SCAN single point, 4 runs: from 30 s (24 atoms, 135 k-points, cell with vacuum) to 69 s (30 atoms, 90 k-points, cell with vacuum) on 16 vCPUs, summing to 3.4 min.", "r²SCAN single point, 2 runs (6 atoms): 72 s (1,800 k-points) and 78 s (1,875 k-points) on 4 vCPUs (AMD EPYC).", "Together these used 2.8 vCPU-hours.", "These runs were for 3 cuts of its faces together."]}}